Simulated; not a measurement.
{"formula": "LaSc3Zn2", "space_group": "P4/mmm", "property": "plasma frequency and Fermi velocity", "method": {"name": "r²SCAN", "program": "The DFT code and BoltzTraP2 26.3.1", "known_error": "In our tests on 28 metals, its plasma frequencies missed the measured ones by 13% in the median and were mostly too high, most of all in the magnets Fe and FeSn, at 1.7 and 2.6 times the measured."}, "notes": ["BoltzTraP2 interpolated the bands from 525 irreducible k-points. The sums over the Fermi surface are at 300 K, without spin–orbit coupling. The plasma frequency is Drude's, unscreened. All electrons are taken to have one mean free path λ, which isn't calculated. Correlations that make electrons heavier are left out.", "These are the figures of the magnetic order that is given, and can change much with that order."], "caution": "The crystal's structure or ground state is in some doubt; see the notes after the results.", "values": {"plasma_frequency_eV": 3.61, "rms_fermi_velocity_1e5_m_per_s": 4.16, "resistivity_times_mean_free_path_1e-16_ohm_m2": 16.5, "lowest_plasma_frequency_eV": 1.48, "highest_plasma_frequency_eV": 4.29, "resistivity_times_mean_free_path_along_best_axis_1e-16_ohm_m2": 12.0, "resistivity_times_mean_free_path_along_worst_axis_1e-16_ohm_m2": 68.2}, "structure": {"cell": {"a": 3.386, "c": 11.725}, "sites": [["La", "1a", 0, 0, 0], ["Sc", "1d", 0.5, 0.5, 0.5], ["Sc", "2h", 0.5, 0.5, 0.221], ["Zn", "2g", 0, 0, 0.3596]], "relaxed_in": "r²SCAN", "starting_structure": "a calculated one from the Alexandria database"}, "ground_state": {"method": "r²SCAN", "program": "dft", "energy_above_hull_meV_per_atom": 46, "magnetic_order": "antiferromagnetic"}, "notes_on_the_results": {"notes": ["The plasma frequency is 4.29 eV in the ab plane and 1.48 along c, with a root mean square of 3.61. On their own k-mesh, these sums have 0.64 states per eV and atom at the Fermi level.", "The resistivity times λ is 12.0 × 10⁻¹⁶ Ω m² in the ab plane and 68.2 along c, with a harmonic mean of 16.5.", "The remaining notes are on the crystal's structure and ground state.", "Only some starts reach its moments, and DFT often gives such a metal moments that the real one lacks, so this one's may not be real."]}, "run_times": {"this_property": ["r²SCAN single point with band energies, 7 runs (12 atoms, 484 k-points, spin-polarised): from 26 s (bands at 49 k-points) to 53 s (bands at 525 k-points) on 16 vCPUs (AMD EPYC), summing to 4.7 min.", "BoltzTraP2, band interpolation and Boltzmann transport, 4 runs (12 atoms, 24 bands): from 8 s (49 irreducible k-points) to 12 s (525 irreducible k-points) on 4 vCPUs (AMD EPYC), summing to 39 s.", "Together these used 78 vCPU-minutes."]}}